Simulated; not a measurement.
{"formula": "CrOBr2", "space_group": "Immm", "property": "magnetic ordering temperature, exchange couplings and magnons", "method": {"name": "r²SCAN linear response, with a classical Monte Carlo", "program": "The DFT code and UppASD 6.0.2"}, "notes": ["These values belong to the calculated collinear order, which may well not be the real one, and another order would have others.", "The spins are turned slightly, with all the electrons free to relax, and the energy is mapped on E = −Σ J e·e over pairs of unit vectors, so a positive J favours parallel spins.", "The response leaves out the U with which the crystal was relaxed.", "The model leaves out anisotropy, which can hold a collinear order against a small gain.", "The Curie–Weiss temperature is much rougher than an ordering temperature, and can have the wrong sign where couplings compete.", "A coupling's neighbours are the number of such pairs that an atom of its first site has, on average.", "The remaining notes are on the crystal's structure and ground state.", "r²SCAN+U+rVV10 can choose the wrong magnetic order, or give one to a crystal that really has none."], "caution": "Some of these results are doubtful; see the notes after them.", "structure": {"cell": {"a": 3.575, "b": 3.598, "c": 12.594}, "sites": [["Cr", "2a", 0, 0, 0], ["O", "2b", 0, 0.5, 0.5], ["Br", "4j", 0.5, 0, 0.3602]], "relaxed_in": "r²SCAN+U+rVV10 (U = 1 eV on Cr)", "starting_structure": "a calculated one from the Open Quantum Materials Database"}, "values": {"curie_temperature_K": null, "mean_field_temperature_K": 658, "curie_weiss_temperature_K": 657, "model_keeps_the_order": false, "magnon_bandwidth_meV": null, "mean_spins_with_what_they_induce_μB": {"Cr": 2.0}, "chief_couplings": [{"pair": "Cr–Cr", "distance_Å": 3.57, "neighbours": 2, "J_meV": 94.3}, {"pair": "Cr–Cr", "distance_Å": 3.6, "neighbours": 2, "J_meV": 2.7}, {"pair": "Cr–Cr", "distance_Å": 7.15, "neighbours": 2, "J_meV": -14.3}, {"pair": "Cr–Cr", "distance_Å": 9.88, "neighbours": 8, "J_meV": 0.13}]}, "ground_state": {"method": "r²SCAN+U+rVV10", "program": "dft", "energy_above_hull_meV_per_atom": 219, "magnetic_order": "ferromagnetic", "kind_of_order_is_decided_in_this_method": false}, "notes_on_the_results": {"notes": ["An oxide or a halide without a gap is often a false metal, whose couplings can be far from the real crystal's.", "In this calculation it is a metal. The moment on O (0.19 μB) counts as induced, and not as a spin. Induced moments are by Hirshfeld's partitioning.", "All of one atom's couplings add up to: Cr +170 meV. The model fades them out between 12 and 24 Å, and each sum is of the faded ones, though the chief couplings are given whole.", "Cooled in UppASD, the model ends in a spiral or canted state, 0.14 meV per spin below this order. That gain is 0.2% of the cooled state's energy. In that state the Cr–Cr pairs at 3.60 Å that are parallel in this order have a mean cosine of +0.74, and the Cr–Cr pairs at 7.20 Å that are parallel in this order have a mean cosine of +0.09.", "In a classical Monte Carlo (UppASD) the cooled state orders at 91 K, against 658 K in mean field. Since that state isn't the collinear order that was calculated, only the mean-field figure, which is nearly the same for both, is given as a value. In one direction its order has next to no stiffness, since its layers or chains are hardly coupled or since couplings cancel, and a lone layer or chain of such spins never quite orders. So the Monte Carlo's figure is only an estimate: the temperature at which the order spreads across the finite sample that was simulated, or across one of its layers. Whether and where the real crystal orders would depend on its anisotropy and on quantum fluctuations, which are left out.", "The response is on a k-mesh of 1,125 points, with a smearing of 0.1 eV.", "A metal's distant couplings converge slowly. In our test on 142 metals of up to 16 atoms, by the force theorem, a k-mesh 1.5 times as fine, with the couplings faded out by 36 Å, changed the mean-field temperature by a median 1%. It changed those stiffnesses and magnon speeds that we would give as values by a median 3%, and one in ten by over 14%, and it reversed the order's stability against small turns in 9 of the metals.", "The remaining notes are on the crystal's structure and ground state.", "The crystal's relaxation began in space group C2/m with 4 atoms in the primitive cell, and ended within 0.03 Å of the higher symmetry of space group Immm.", "The magnetic order is undecided, since the lowest states are too close to rank with confidence.", "The crystal comes out as a metal with its U, which suits insulators: a U favours moments, and an order of charges or orbitals that would open a gap can be missed."]}, "run_times": {"this_property": ["r²SCAN single point (4 atoms, 240 k-points, spin-polarised, light settings): 11 s on 4 vCPUs (Intel Xeon).", "r²SCAN single point with exchange couplings (4 atoms, 1,125 k-points, spin-polarised): 7.0 min on 4 vCPUs (Intel Xeon).", "UppASD, classical Heisenberg Monte Carlo temperature scan with the model's ground state and spin waves (1 spin and 345 couplings per cell, supercells of some thousands of spins): 21 min on 2 vCPUs (AMD EPYC).", "UppASD, classical Heisenberg Monte Carlo temperature scan with the model's ground state and spin waves, repeated with runs 16 times as long (1 spin and 345 couplings per cell, supercells of some thousands of spins): 24 min on 16 vCPUs (AMD EPYC).", "Together these used 7.6 vCPU-hours."]}}